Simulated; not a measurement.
{"formula": "Ca11Mn2N10", "space_group": "Cm", "property": "magnetic ordering temperature, exchange couplings and magnons", "method": {"name": "r²SCAN fit to collinear orders' energies, with a classical Monte Carlo", "program": "The DFT code and UppASD 6.0.2", "known_error": "On insulators in our tests, it came within a quarter of the measured ordering temperature for 8 of 17, and was mostly too high."}, "notes": ["These values belong to the calculated collinear order, which may well not be the real one, and another order would have others.", "The couplings are from the energies of collinear orders, with the relaxed crystal held. 21 runs were made, in cells of up to 46 atoms. The k-meshes have 24 to 50 points.", "The model leaves out anisotropy, which can hold a collinear order against a small gain.", "The Curie–Weiss temperature is much rougher than an ordering temperature, and can have the wrong sign where couplings compete.", "A coupling's neighbours are the number of such pairs that an atom of its first site has, on average.", "With the same couplings, quantum spins S would have mean-field and Curie–Weiss temperatures (S + 1)/S times as large as these classical ones.", "For Cr, Mn, Fe and Ni, r²SCAN's couplings are about 1.2 to 2.2 times too strong (judging by Alaei et al., arXiv:2504.15764). Classical spins order too low, which partly hides that in the temperature.", "An element's sites are numbered as they come in the structure.", "The remaining notes are on the crystal's structure and ground state.", "r²SCAN can choose the wrong magnetic order, or give one to a crystal that really has none."], "caution": "Some of these results are doubtful; see the notes after them.", "structure": {"cell": {"a": 6.327, "b": 10.416, "c": 12.293, "beta": 93.53}, "sites": [["Ca", "2a", 0, 0, 0], ["Ca", "2a", 0.2025, 0, 0.3627], ["Ca", "2a", 0.4202, 0, 0.6184], ["Ca", "4b", 0.017, 0.1951, 0.6103], ["Ca", "4b", 0.1007, 0.3066, 0.3794], ["Ca", "4b", 0.4097, 0.2154, 0.8655], ["Ca", "4b", 0.4544, 0.1965, 0.1186], ["Mn", "2a", 0.7884, 0, 0.2407], ["Mn", "2a", 0.8301, 0, 0.7476], ["N", "2a", 0.0878, 0, 0.7282], ["N", "2a", 0.5148, 0, 0.2555], ["N", "4b", 0.1637, 0.1965, 0.9957], ["N", "4b", 0.1873, 0.3577, 0.7296], ["N", "4b", 0.3073, 0.166, 0.494], ["N", "4b", 0.4088, 0.3575, 0.2641]], "relaxed_in": "r²SCAN", "starting_structure": "a calculated one from the Alexandria database"}, "values": {"curie_temperature_K": null, "mean_field_temperature_K": null, "curie_weiss_temperature_K": 5.4, "model_keeps_the_order": false, "magnon_bandwidth_meV": null, "mean_spins_with_what_they_induce_μB": {"Mn1": 1.0, "Mn2": 1.0}, "chief_couplings": [{"pair": "Mn1–Mn2", "distance_Å": 6.08, "neighbours": 1, "J_meV": -0.19}, {"pair": "Mn1–Mn2", "distance_Å": 6.22, "neighbours": 1, "J_meV": 0.21}, {"pair": "Mn1–Mn2", "distance_Å": 8.31, "neighbours": 1, "J_meV": 0.17}, {"pair": "Mn1–Mn2", "distance_Å": 8.37, "neighbours": 2, "J_meV": -0.05}, {"pair": "Mn1–Mn2", "distance_Å": 8.66, "neighbours": 2, "J_meV": 0.11}, {"pair": "Mn1–Mn2", "distance_Å": 8.79, "neighbours": 1, "J_meV": 0.17}, {"pair": "Mn1–Mn1", "distance_Å": 6.09, "neighbours": 4, "J_meV": 0.26}, {"pair": "Mn1–Mn1", "distance_Å": 6.33, "neighbours": 2, "J_meV": -0.07}, {"pair": "Mn2–Mn2", "distance_Å": 6.09, "neighbours": 4, "J_meV": 0.22}, {"pair": "Mn2–Mn2", "distance_Å": 6.33, "neighbours": 2, "J_meV": 0.01}]}, "ground_state": {"method": "r²SCAN", "program": "dft", "energy_above_hull_meV_per_atom": 79, "magnetic_order": "ferromagnetic", "kind_of_order_is_decided_in_this_method": false}, "notes_on_the_results": {"notes": ["Some of its fitted couplings may be false, so none of these values can be relied on.", "They are fitted to E = −Σ J e·e over pairs of unit vectors, so a positive J favours parallel spins. There are 10 couplings, out to 8.8 Å, which take in those of longer bonds. The fit has no separate term for one bond within that reach, at 8.75 Å, so its coupling is either missing or taken in by others. The fit misses the energies by 0.00 meV per spin, where those energies span 1.4 meV per spin. One of the orders lies 0.12 meV per spin below the calculated order.", "All of one atom's couplings add up to: Mn1 +1.39, Mn2 +1.39 meV.", "Cooled in UppASD, the model ends in another collinear order, 0.12 meV per spin below this order. That gain is 14.4% of the cooled state's energy. In that state the Mn1–Mn2 pairs at 6.08 Å that are parallel in this order have a mean cosine of −1.00, and the Mn1–Mn2 pairs at 8.31 Å that are parallel in this order have a mean cosine of −1.00.", "In a classical Monte Carlo (UppASD) the cooled state orders at 4.5 K, against 6.3 K in mean field. Since that state isn't the collinear order that was calculated, neither of its temperatures is given as a value. In one direction its order has next to no stiffness, since its layers or chains are hardly coupled or since couplings cancel, and a lone layer or chain of such spins never quite orders. So the Monte Carlo's figure is only an estimate: the temperature at which the order spreads across the finite sample that was simulated, or across one of its layers. Whether and where the real crystal orders would depend on its anisotropy and on quantum fluctuations, which are left out.", "The fit has strong couplings of opposite signs at about 8.3 Å. They may stand in for a longer bond that it lacks, in which case its ordering temperature and magnons may be far off.", "The remaining notes are on the crystal's structure and ground state.", "The magnetic order is undecided, since the lowest states are too close to rank with confidence.", "Without a U, the gap in r²SCAN of a compound with moments on an open d shell can be several times too narrow."]}, "run_times": {"this_property": ["r²SCAN single point, 21 runs (spin-polarised): from 20 s (23 atoms, 50 k-points) to 70 s (46 atoms, 36 k-points) on 16 vCPUs (AMD EPYC), summing to 14 min.", "UppASD, classical Heisenberg Monte Carlo temperature scan with the model's ground state (2 spins and 14 couplings per cell, supercells of some thousands of spins): 32 s on 16 vCPUs (AMD EPYC).", "Together these used 4.0 vCPU-hours."]}}